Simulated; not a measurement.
{"formula": "CaCu2Ga3", "space_group": "P6/mmm", "property": "optical response and colour of a metal", "method": {"name": "r²SCAN", "program": "dft", "known_error": "In our tests on 21 metals, its reflectance near 633 nm missed the measured one by 4 percentage points in the median, but by 19 to 28 in copper, TiN and AuAl₂, and in an earlier test by 38 in VN."}, "notes": ["The spectrum is that of independent particles, without local fields or spin–orbit coupling. The free electrons' damping isn't calculated, but taken as 0.1 eV. The transitions between bands are smeared by 0.1 eV, and their lifetimes, which would smooth peaks and dips, are left out.", "A reflectance is a flat surface's at normal incidence, and the colour is that of its mirror reflection in daylight. They and ε are means over polarisations. The film is free-standing and has that mean ε, and the sunlight is AM1.5G. The sphere is far smaller than the wavelength, and a value for a range is a mean over photon energy.", "r²SCAN puts the filled d bands of Cu too high, so any transitions from them begin too low, in a true metal by some tenths of an eV.", "The lowest plasmon is taken as the first energy at which ε₁ rises through zero with an ε₂ under 2, or under 5 if that zero is sharp. The strongest peak of energy loss can lie far higher. Over 8 eV ε₁ often grazes zero, so the plasmon can be many eV wide, and another zero could have counted. Its energy hasn't been tested against measurement."], "structure": {"cell": {"a": 5.325, "c": 4.042}, "sites": [["Ca", "1a", 0, 0, 0], ["Cu", "2c", "1/3", "2/3", 0], ["Ga", "3g", 0.5, 0, 0.5]], "relaxed_in": "r²SCAN", "starting_structure": "a calculated one from the Alexandria database"}, "values": {"unscreened_plasma_energy_of_free_electrons_eV": 6.19, "least_unscreened_plasma_energy_over_polarisations_eV": 6.1, "polarisation_of_plasmon_and_onset": "none, as they are those of the mean ε", "lowest_plasmon_eV": 13.89, "interband_onset_eV": null, "reflectance_percent": {"450 nm": 55, "550 nm": 56, "633 nm": 71, "650 nm": 72}, "permittivity_at_633_nm": {"ε1": -14, "ε2": 15}, "interband_ε2": {"0.5 eV": 32, "0.75 eV": 13, "1 eV": 23, "1.25 eV": 42, "1.5 eV": 40, "2 eV": 13, "3 eV": 13, "5 eV": 8.7}, "plasmonic_quality_−ε1/ε2_at_633_nm": 0.95, "colour_CIELAB": {"L*": 81, "a*": 9, "b*": 4, "C*": 10}, "sunlight_absorbed_by_an_opaque_piece_percent": 33, "daylight_through_a_10_nm_film_percent": 31, "width_of_hyperbolic_range_eV": 0.0, "absorption_of_a_small_sphere_in_water_um2_per_um3": {"400 to 700 nm": 17, "700 to 1350 nm": 3.7}, "mean_interband_ε2_from_800_to_2500_nm": 29}, "ground_state": {"method": "r²SCAN", "program": "dft", "energy_above_hull_meV_per_atom": 18, "magnetic_order": "none"}, "notes_on_the_results": {"notes": ["The free electrons' plasma energy is 6.19 eV (6.2 across c and 6.1 along c). The mean ε₁ first rises through zero at 1.06 eV, but with an ε₂ of 31 that is too damped to count as a plasmon. The lowest zero that is sharp, or has little loss, is the plasmon at 13.89 eV.", "Up to 8 eV, the mean ε₂ of the transitions between bands has local peaks of 50 at 1.4 eV and 15 at 2.6 eV. It is already over 1 at 0.3 eV, the lowest energy that is looked at, so no onset is given. A clear window, in which it stays under 1 just above the plasmon, is looked for only where the plasmon lies under 5 eV.", "At 633 nm, depending on the polarisation, it reflects 73% across c and 65% along c, a contrast of 8 points.", "The absorption of a small sphere of it in water has no strong, clear peak between 0.5 and 5 eV, but rises to 62 μm² per μm³ by 5 eV. The sphere's plasmon needs ε₁ near −3.5 and a small ε₂.", "From 2.96 eV to 3.29 eV, ε₁ is negative for one polarisation and positive for another, and that is the widest of several such stretches. But to count as hyperbolic it has to be larger in size than ε₂ in both, and no such range is 0.05 eV wide. Within that stretch it comes nearest at 3.08 eV, where ε is −6.8 + 12i across c and 2.1 + 13i along c."]}, "run_times": {"this_property": ["r²SCAN single point with independent-particle optics (6 atoms, 704 k-points, 36 empty bands, k·p interpolation between the k-points): 11 min on 4 vCPUs (AMD EPYC)."]}}